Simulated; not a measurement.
{"formula": "Ag9AlS6", "space_group": "P1", "property": "relaxed structure and formation energy", "method": {"name": "r²SCAN", "program": "dft", "known_error": "On compounds other than oxides and halides in our tests, it missed measured formation enthalpies by 0.06 eV per atom and volumes by 1.6% on average. Its competing phases and elements may have used any of our builds. Put on one zero, their energies agreed within 0.13 meV per atom in nine of ten, but about one magnetic run in fifty ended in another state."}, "notes": ["The hull is built from a list of measured and predicted phases of these elements, in the same method. Most of those were relaxed by a learned potential and then loosely by DFT, which in a few left the potential's cell as it was.", "In our tests the cohesive energies of 22 transition metals missed by 0.4 eV per atom on average, and a compound carries its elements' errors in proportion.", "A label such as Ag1 counts that element's sites, in the structure's order.", "The formation energy is relative to fcc Ag, fcc Al and orthorhombic S₈.", "r²SCAN puts Cu's and Ag's filled d levels too high, so such a compound's gap is typically 0.6 to 1.1 eV too narrow, and can close."], "caution": "Some of these results are doubtful; see the notes after them.", "structure": {"cell": {"a": 7.56, "b": 7.598, "c": 7.664, "alpha": 90.14, "beta": 119.59, "gamma": 119.65}, "sites": [["Ag", "1a", 0, 0, 0], ["Ag", "1a", 0.0237, 0.8028, 0.3918], ["Ag", "1a", 0.2794, 0.2577, 0.4509], ["Ag", "1a", 0.3288, 0.0399, 0.8709], ["Ag", "1a", 0.4788, 0.4984, 1.0019], ["Ag", "1a", 0.5169, 0.0165, 0.4621], ["Ag", "1a", 0.6052, 0.6569, 0.4301], ["Ag", "1a", 0.6902, 0.9616, 0.1507], ["Ag", "1a", 0.9335, 0.3854, 0.4745], ["Al", "1a", 0.9464, 0.496, 0.9588], ["S", "1a", 0.1761, 0.6103, 0.3173], ["S", "1a", 0.205, 0.6384, 0.8561], ["S", "1a", 0.4655, 0.2683, 0.2385], ["S", "1a", 0.6897, 0.6007, 0.8124], ["S", "1a", 0.7141, 0.1358, 0.8585], ["S", "1a", 0.9709, 0.0462, 0.5458]], "relaxed_in": "r²SCAN", "before_relaxation": {"source": "a calculated one from the Alexandria database", "space_group": "P1", "cell": {"a": 7.62, "b": 7.651, "c": 7.695, "alpha": 90.07, "beta": 119.42, "gamma": 119.73}, "sites": [["Ag", "1a", 0, 0, 0], ["Ag", "1a", 0.0193, 0.8016, 0.3854], ["Ag", "1a", 0.2827, 0.26, 0.4548], ["Ag", "1a", 0.3286, 0.0376, 0.8676], ["Ag", "1a", 0.4773, 0.4973, 0.9965], ["Ag", "1a", 0.5143, 0.0149, 0.4614], ["Ag", "1a", 0.6005, 0.6568, 0.4252], ["Ag", "1a", 0.6896, 0.9619, 0.1517], ["Ag", "1a", 0.9311, 0.3854, 0.4735], ["Al", "1a", 0.9467, 0.4952, 0.9576], ["S", "1a", 0.1743, 0.6095, 0.3156], ["S", "1a", 0.2047, 0.6366, 0.8541], ["S", "1a", 0.4639, 0.2675, 0.2358], ["S", "1a", 0.6921, 0.6009, 0.8104], ["S", "1a", 0.7152, 0.1352, 0.8582], ["S", "1a", 0.9706, 0.0449, 0.5458]]}}, "values": {"formation_energy_eV_per_atom": -0.321, "energy_above_hull_meV_per_atom": 1, "cohesive_energy_eV_per_atom": 3.27, "band_gap_eV": 0.47, "gap_is_direct": false, "least_direct_gap_eV": 0.48, "density_g_per_cm3": 6.28, "volume_Å3_per_atom": 19.65, "magnetic_order": "none", "dimensions_of_bonding": 3, "is_polar": true, "nearest_neighbours_Å": {"Al–S": 2.24, "Ag–S": 2.47}, "neighbours": {"Ag1": "3 S (2 at 2.53 and 1 at 2.61 Å) and 3 Ag (2 at 2.98 and 1 at 2.99 Å)", "Ag2": "2 S at 2.47 and 2.48 Å (166° apart) and 7 Ag at 2.90 to 3.11 Å", "Ag3": "4 S (3 at 2.55 to 2.75 and 1 at 3.18 Å) and 6 Ag at 2.88 to 3.29 Å [1 more S at 3.78 Å]", "Ag4": "4 S at 2.65 to 2.71 Å and 4 Ag at 2.87 to 3.09 Å [AgS₄ tetrahedron, angles 91 to 117°]", "Ag5": "3 S (1 at 2.51, 1 at 2.53 and 1 at 2.56 Å) and 4 Ag (2 at 2.98, 1 at 3.06 and 1 at 3.10 Å) [AgS₃ trigonal plane]", "Ag6": "4 S (3 at 2.54 to 2.62 and 1 at 3.05 Å) and 4 Ag at 2.96 to 3.15 Å [AgS₄ tetrahedron, uneven bonds, angles 90 to 122°]", "Ag7": "4 S at 2.58 to 2.76 Å and 5 Ag at 2.88 to 3.20 Å", "Ag8": "3 S (1 at 2.53, 1 at 2.64 and 1 at 2.73 Å) and 7 Ag at 2.87 to 3.20 Å", "Ag9": "4 S at 2.57 to 2.76 Å and 4 Ag at 2.96 to 3.29 Å [AgS₄ tetrahedron, angles 101 to 116°]", "Al": "4 S (1 at 2.24, 2 at 2.25 and 1 at 2.26 Å) [AlS₄ tetrahedron, angles 106 to 115°]", "S1": "1 Al at 2.26 Å and 5 Ag (4 at 2.47 to 2.74 and 1 at 3.18 Å)", "S2, S4 and S5": "1 Al at 2.24 to 2.25 Å and 4 Ag at 2.51 to 2.76 Å", "S3": "7 Ag at 2.53 to 2.71 Å", "S6": "7 Ag at 2.48 to 3.05 Å"}, "shortest_distances_of_other_pairs_Å": {"Ag–Al": 3.64}, "lowest_mixture_of_other_formulas": [{"formula": "Ag2S", "space_group": "Cmcm", "share_of_atoms": 0.75, "formation_energy_eV_per_atom": -0.125, "structure_is_from": "the Materials Project"}, {"formula": "AgAlS2", "space_group": "I-42d", "share_of_atoms": 0.25, "formation_energy_eV_per_atom": -0.913, "structure_is_from": "the Materials Project"}], "energy_above_that_mixture_meV_per_atom": 1}, "notes_on_the_results": {"notes": ["DFT reaches this structure both by itself and after a learned potential has taken the relaxation's first steps. No distortion of lower symmetry was looked for, except any that an order of spins or orbitals brings, so the crystal may be unstable against one.", "With a gap as narrow as this crystal's, r²SCAN can put the wrong valley lowest, as it does in Ge.", "Through its 2 to 4 S, each Ag shares a face with 0 to 1 Ag, edges with 0 to 2 Ag, and corners with 10 to 16 Ag (Ag–S–Ag 68 to 166°) and 1 to 2 Al. Through its 4 S, Al shares corners with 17 Ag.", "Another structure of this formula, one from the Materials Project in space group P1 too but with its atoms arranged differently, lies 9 meV per atom above the crystal.", "The relaxed crystal is itself among the listed phases, one from Alexandria.", "No moments survive from a start with parallel spins.", "The band gap is indirect, from a point near k = (0.03, 0.03, −0.03) to Γ. At their nearest, the two edges' k-points lie 0.06 Å⁻¹ apart. The least direct gap lies at Γ. Here k is in the reciprocal axes of the conventional cell."]}, "run_times": {"relaxation_and_ground_state": ["The learned potential PET-MAD, first guess at the structure, which DFT may not use (16 atoms): 12 s on 4 vCPUs (AMD EPYC).", "r²SCAN single point, 2 runs (16 atoms, 3×3×3 k-mesh, spin-polarised): 26 to 46 s each on 4 vCPUs (AMD EPYC).", "r²SCAN single point, 3 runs (16 atoms): from 26 s (5×5×5 k-mesh) to 33 s (192 k-points) on 16 vCPUs (AMD EPYC), summing to 91 s.", "r²SCAN relaxation, 2 runs (16 atoms): 11 s (3×3×3 k-mesh, 4 steps) and 55 s (4×4×4 k-mesh, 9 steps) on 16 vCPUs (AMD EPYC).", "r²SCAN single point with band energies, 3 runs (16 atoms, 4×4×4 k-mesh): from 14 s (bands at 8 k-points) to 32 s (bands at 228 k-points) on 16 vCPUs (AMD EPYC), summing to 60 s.", "Together these used 63 vCPU-minutes."]}}